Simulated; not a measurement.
{"formula": "SiAs", "space_group": "R-3m", "property": "refractive index and optical absorption", "method": {"name": "r²SCAN+rVV10 by independent particles, moved to HSE06's gap, without excitons, local fields, phonons or spin–orbit coupling", "program": "dft", "known_error": "In our tests on 54 crystals with direct gaps over 1.2 eV, it missed the refractive index measured below the gap by 3% on average, while Abbe numbers were about a quarter too high, and absorption near the edge was often only half the measured."}, "notes": ["Local fields would lower the index and the absorption most for light polarised perpendicular to its layers. In our tests on four layered semiconductors, that index less the one within the layers was 0.2 to 0.6 too high, so a large birefringence may be half the real one, and a small one many times too small or of the wrong sign.", "The onsets share the error of HSE06's gap. In our tests on 150 semiconductors to which it gave 1 to 4 eV, HSE06 missed the measured gap by 0.3 eV on average, and was up to about 1 eV too narrow in ionic ones.", "Coordinates of k are in the reciprocal axes of the conventional cell."], "caution": "The crystal's structure or ground state is in some doubt; see the notes after the results.", "values": {"refractive_index_at_long_wavelengths": 3.17, "electronic_permittivity": 10.1, "refractive_index_at_589_nm": 3.6, "refractive_index_at_589_nm_by_polarisation": {"across c": 3.66, "along c": 3.48}, "birefringence_at_long_wavelengths": 0.243, "birefringence_at_589_nm": 0.187, "abbe_number": null, "onset_of_direct_absorption_at_1_per_μm_eV": 2.45, "onset_above_band_gap_eV": 1.38, "onset_of_direct_absorption_at_10_per_μm_eV": 2.73, "direct_absorption_at_589_nm_per_μm": 0, "efficiency_of_an_ideal_solar_cell_0.5_μm_thick_by_direct_absorption_percent": 5.2}, "structure": {"cell": {"a": 3.675, "c": 23.364}, "sites": [["Si", "6c", 0, 0, 0.0497], ["As", "6c", 0, 0, 0.2378]], "relaxed_in": "r²SCAN+rVV10", "starting_structure": "a calculated one from the Alexandria database"}, "ground_state": {"method": "r²SCAN+rVV10", "program": "dft", "energy_above_hull_meV_per_atom": 15, "magnetic_order": "none"}, "notes_on_the_results": {"notes": ["Every transition is moved up by 0.34 eV, which makes the least direct gap 2.15 eV, as in HSE06. The band gap in HSE06 is 1.07 eV, and without phonons nothing is absorbed between the two.", "The transition across r²SCAN+rVV10's least direct gap, at the zone-boundary point k = (0, 0, 1.5), is allowed: its Kane energy 2|p|²/m is 1.62 eV, as a mean over polarisations (0.00 across c and 4.9 along c). That is summed over the 2 transitions within about 0.03 eV of the lowest.", "Direct absorption that is under 1 per μm, but can still matter in a thick piece, begins at the least direct gap of 2.15 eV.", "The polarisations' onsets lie close together: their spread, from where one reaches 1 per μm to where all do, is 0.06 eV.", "Up to 9 eV, the mean ε₂, smoothed by 0.1 eV, has a peak of 25 at 4.6 eV.", "The mean index rises by 0.5790 from 656 to 486 nm, for an Abbe number of 4.5, which doesn't count, since the crystal absorbs at or near those wavelengths.", "Sunlight (AM1.5G) offers 44.8 mA/cm² above the band gap of 1.07 eV, of which a film 500 nm thick on a mirror, with no reflection at its front, absorbs 7.7 by direct transitions. With only the radiative loss of a perfect absorber with that gap, a film's efficiency would be 5.2%. With so indirect a gap a real film also absorbs with a phonon's help, as silicon does, and could be far more efficient.", "The remaining notes are on the crystal's structure and ground state.", "The crystal's relaxation began in space group C2/m with 4 atoms in the primitive cell, and ended within 0.03 Å of the higher symmetry of space group R-3m.", "The crystal lies 15 meV per atom above another structure of this formula, one built by analogy with a form of SiP, in space group Cmc2_1.", "At its size, the gap in r²SCAN+rVV10 is typically 20 to 40% too narrow, by our tests, and can be under half the real one."]}, "run_times": {"this_property": ["HSE06 single point with band energies (4 atoms, 200 k-points, bands at 4 k-points): 13 s on 16 vCPUs (AMD EPYC).", "r²SCAN+rVV10 single point with independent-particle optics (4 atoms, 432 k-points, 37 bands, k·p interpolation between the k-points): 14 s on 4 vCPUs (AMD EPYC).", "r²SCAN+rVV10 single point with independent-particle optics (4 atoms, 432 k-points, 1 k-point for the optics, 8 empty bands): 8 s on 4 vCPUs (AMD EPYC).", "Together these used 4.9 vCPU-minutes."]}}